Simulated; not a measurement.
{"formula": "CoMnTe", "space_group": "Cmcm", "property": "magnetocrystalline anisotropy and orbital moments", "method": {"name": "r²SCAN with spin–orbit coupling, in the projected form, by second variation, summed by tetrahedra", "program": "dft", "known_error": "On 20 ferromagnetic metals in our tests, given their measured structures and orders, it had the measured easy direction for 16 and the anisotropy constant within a factor of two for 10, but another order can reverse its sign. r²SCAN has no unique form for spins that can tilt. On 60 random magnets with small cells, in the DFT code but with smearing, older PAW data and coarser k-meshes, the spin–orbit part in its multicollinear form, which we trust less, differed from the projected form's by a median of 21%, and had the other sign for 6. In the projected form, second variation came within 10% of self-consistent runs for 56 of the 58 of those that had both."}, "notes": ["These values belong to the calculated collinear order, which may well not be the real one, and another order would have others.", "In the calculated order, spins are opposed in all of the Co–Mn pairs at 2.50 Å and in all of the Co–Co pairs at 2.52 Å. The real crystal's pattern can be another.", "The anisotropy is for 0 K, and includes the dipolar energy. We haven't tested the orbital moments against measurements.", "The remaining notes are on the crystal's structure and ground state.", "r²SCAN+rVV10 can give a metal moments that are too large, or that the real one lacks, and can choose the wrong order.", "r²SCAN's large moments on Mn made several metals' volumes over 5% too large in our tests."], "caution": "The crystal's structure or ground state is in some doubt; see the notes after the results.", "structure": {"cell": {"a": 3.492, "b": 17.252, "c": 3.789}, "sites": [["Co", "4c", 0, 0.048, 0.25], ["Mn", "4c", 0, 0.4442, 0.25], ["Te", "4c", 0, 0.6616, 0.25]], "relaxed_in": "r²SCAN+rVV10", "starting_structure": "a calculated one from the Alexandria database"}, "values": {"anisotropy_constant_MJ_per_m3": 3.36, "anisotropy_energy_meV_per_magnetic_atom": 0.6, "easy_axis": "a", "hard_axis": "c", "direction_is_clear_of_the_k_point_error": true, "orbital_moments_μB": {"spins along a": {"Co": 0.039, "Mn": 0.03, "Te": 0.03}, "spins along b": {"Co": 0.039, "Mn": 0.025, "Te": 0.033}}}, "ground_state": {"method": "r²SCAN+rVV10", "program": "dft", "energy_above_hull_meV_per_atom": 305, "magnetic_order": "antiferromagnetic", "kind_of_order_is_decided_in_this_method": false}, "notes_on_the_results": {"notes": ["Spin–orbit coupling is added to the collinear state by second variation. In r²SCAN the spin moments within atomic spheres are Co ±0.90, Mn ±3.48, Te ±0.10 μB. The magnetic atoms are taken to be those of Co and Mn.", "The easiest direction is a. Spins along b cost 0.60 meV per magnetic atom more, and along c, the hardest, 0.77. The barrier between the first two is K = 3.36 MJ/m³, to within about 0.26 from the k-points and how they are summed.", "In meV per magnetic atom, the energy along b less that along a is made of +0.42 from spin–orbit coupling in second variation with smearing, +0.09 from removing the smearing and +0.08 from the dipolar fields between the atoms (without a sample's shape). Half the change in each element's spin–orbit energy is Co −0.14, Mn +0.03, Te +0.55. That splits what two elements cause together equally between them, and would add up to the first part if second order were exact.", "Orbital moments are means over a site's atoms, projected on orthogonalised (Löwdin) atomic orbitals, in second variation, and positive where parallel to the atom's spin.", "The dipolar part is summed over the spin density of the run without spin–orbit coupling. It leaves out each atom's field on itself, taking an atom to be all the points that lie nearest to it.", "In its projected form, r²SCAN sees the spin density only along the direction that is being tested, so a tilt of the spins away from that direction has no exchange field.", "The finest k-mesh has 5,940 points. The directions' energies are summed on it by tetrahedra, which have no smearing but converge more slowly with the k-mesh. The density, the spin and orbital moments and the elements' shares have a Gaussian smearing of 0.1 eV. The PAW data and the cutoff, of 561 eV, are the defaults of the DFT code.", "The remaining notes are on the crystal's structure and ground state.", "Started from a learned potential's guess instead, DFT relaxes the crystal into another form, with space group Cmcm and 19.49 Å³ per atom, which is 38 meV per atom lower.", "Another structure of this formula, one from the Materials Project in space group F-43m, lies 90 meV per atom below the crystal."]}, "run_times": {"this_property": ["r²SCAN single point (12 atoms, 220 k-points, spin-polarised): 37 s on 8 vCPUs (Intel Xeon).", "NumPy and SciPy, dipolar sum over the spin density: 5 s on 8 vCPUs (Intel Xeon).", "r²SCAN single point with force-theorem magnetic anisotropy, continued from the converged state, 2 runs (12 atoms, 220 k-points, spin-polarised): 8.2 min (1,760-point k-mesh for the non-self-consistent bands) and 15 min (5,940-point k-mesh for the non-self-consistent bands) on 8 vCPUs (Intel Xeon).", "Together these used 3.2 vCPU-hours."]}}